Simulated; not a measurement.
{"formula": "K2AgSb", "space_group": "Cmcm", "property": "point defect", "of": {"defect": "Te on Sb's site"}, "method": {"name": "DD-RSH-CAM supercell at one k-point, with the atoms held where r²SCAN+rVV10 left them after a search in PBEsol, and corrected for its size", "program": "VASP 6.6.1, with our DFT code for the band gap and the permittivities, and pydefect 0.10.1 for the correction", "known_error": "Seventeen donors' levels were 0.19 eV from measured ones on average, but the six deeper than 0.1 eV were 0.4 off and the worst 1.7."}, "notes": ["Charges from +1 to −1 were calculated, in a supercell of 48 atoms whose images lie 10.4 Å apart. There, at one mean-value k-point, away from Γ, VASP relaxed ten defect structures with PBEsol, and then, with r²SCAN+rVV10, the best at each charge that the defect held. A relaxation stops, often at its first step in the second functional, once it is predicted to gain under 4 meV more in the first or 8 meV in the second, and that gain is counted. One that runs out of steps may have up to 50 meV left. The size correction (after Kumagai and Oba) uses a static permittivity of 7.6 to 12.8 by axis.", "Only the nearest neighbours are listed, so longer bonds may be left out.", "A shallow level's depth isn't the hybrid's own, since the model takes its mass and permittivity from the study in r²SCAN.", "The remaining notes are on the crystal's structure and ground state.", "The gap in r²SCAN+rVV10 is typically 20 to 30% too narrow, by our tests."], "values": {"host_band_gap_eV": 2.09, "stable_charges": [1, 0], "transition_levels": [{"charges": "+1/0", "above_valence_band_eV": 2.04, "below_conduction_band_eV": 0.05, "kind": "shallow donor"}]}, "structure": {"cell": {"a": 10.384, "b": 8.283, "c": 6.199}, "sites": [["K", "8g", 0.1719, 0.3526, 0.25], ["Ag", "4a", 0, 0, 0], ["Sb", "4c", 0, 0.7338, 0.25]], "relaxed_in": "r²SCAN+rVV10", "starting_structure": "a measured one from the Crystallography Open Database"}, "ground_state": {"method": "r²SCAN+rVV10", "program": "our DFT code", "energy_above_hull_meV_per_atom": 0, "magnetic_order": "none"}, "notes_on_the_results": {"notes": ["VASP then ran DD-RSH-CAM on three of the defect's structures and on the perfect cell, with the atoms held. Those are the states that were stable in r²SCAN or might become so, and the hybrid hasn't tested any other charge. The valence-band top is the perfect cell's highest level, moved by r²SCAN's step from its k-point to the true top, and the gap of 2.1 eV is DD-RSH-CAM's by our DFT code. These values leave out spin–orbit coupling, which narrows the ground state's gap by 0.03 eV. DD-RSH-CAM's share of exact exchange falls from 100% at short range to 15% at long range, which is the inverse of the crystal's electronic permittivity, and is half way between at 0.4 Å.", "As the Fermi level rises through the gap, the defect's charge goes from +1 to 0. (+1/0) is shallow: no deeper state of its electron was found, and a hydrogen-like model with a calculated band mass of 0.4 free-electron masses binds it by roughly 0.053 eV. No negative state was found to be stable in the gap (though the crossing (+1/−1) lies only 0.13 eV inside the conduction band).", "Counting from the valence-band top, the study from r²SCAN+rVV10's energies, in HSE06's gap of 1.7 eV, has (+1/0) shallow, about 0.053 eV from the conduction-band bottom by a hydrogen-like model.", "At a charge of +1, it has 2 Ag at 2.72 Å and 8 K at 3.56 to 3.71 Å, where Sb had 2 Ag at 2.70 Å and 8 K at 3.55 to 3.65 Å.", "The remaining notes are on the crystal's structure and ground state.", "The crystal's relaxation began in space group C222_1 with 8 atoms in the primitive cell, and ended within 0.03 Å of the higher symmetry of space group Cmcm."]}, "run_times": {"this_property": ["Our DFT code, r²SCAN DFPT permittivity and Born charges with their ground state (8 atoms, 72 k-points, 480-point k-mesh for the density and further k-points of its own for the field's response): 76 s on 16 vCPUs (AMD EPYC).", "Our DFT code, RPA@r²SCAN dielectric matrix at one q-point with its ground state (8 atoms, 2 k-points, 1,112 empty bands, 150 eV screening cutoff): 23 s on 16 vCPUs (AMD EPYC).", "Our DFT code, DD-RSH-CAM single point (8 atoms, 64 k-points): 94 s on 16 vCPUs (AMD EPYC).", "Our DFT code, DD-RSH-CAM's screened stand-in single point with band energies (8 atoms, 64 k-points, bands at 2 k-points): 1.7 min on 16 vCPUs (AMD EPYC).", "Our DFT code, r²SCAN single point, 2 runs (8 atoms): 9 s (36 k-points) and 12 s (144 k-points) on 4 vCPUs (AMD EPYC).", "Our DFT code, r²SCAN single point with band energies, 2 runs (8 atoms, 36 k-points): 9 s (bands at 32 k-points) and 15 s (bands at 67 k-points) on 4 vCPUs (AMD EPYC).", "Our DFT code, HSE06 single point with band energies (8 atoms, 64 k-points, bands at 2 k-points): 79 s on 16 vCPUs (AMD EPYC).", "Our DFT code, r²SCAN single point with band energies (8 atoms, 105 k-points, bands at 4 k-points): 13 s on 4 vCPUs (AMD EPYC).", "Our DFT code, r²SCAN DFPT Γ-point phonons, permittivity and Born charges with their ground state (8 atoms, 72 k-points, 252-point k-mesh for the density and further k-points of its own for the field's response): 79 s on 16 vCPUs (AMD EPYC).", "pydefect, finite-size charge corrections, 11 runs: 1 to 5 s each on 4 vCPUs (AMD EPYC), summing to 30 s.", "Its runs, timed or not, include those on the perfect crystal, and the semilocal search for the defect's structures."]}}